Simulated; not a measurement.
{"series": "Hf(CH2)(CH3)* → Hf(CH3)* + CH2*, on the clean faces of conductors", "what_changes": "the face", "about": "These values are gathered from the members' own records, and the series may have further members that aren't given here. A pair of members is compared in the methods that have both. The methods disagree on it if two put it in opposite orders, each by more than any stated margin, and it's otherwise too close to tell if one is within that margin. Signs are counted likewise. A percentage is null where the mean size is within the margin. Agreement between methods doesn't show that they're right.", "quantities": [{"quantity": "the reaction's energy, in eV", "methods_and_checks": ["Plane-wave PAW DFT. rev-vdW-DF2 made the structures and vibrations, from starts that learned potentials proposed, and r²SCAN+rVV10, optB88-vdW and RPBE are single points on those structures. optB88-vdW is close kin to rev-vdW-DF2, so their agreement shows little, and RPBE has no dispersion, so it binds large fragments too weakly. A star marks what is adsorbed. Each fragment is alone in its cell on a clean face, where a film that grows is crowded and rough. Energies are electronic, with no zero-point energy unless they say so. Against 9 binding energies of H, O and small molecules on Ru, Rh and Ir, derived from measurements, the mean absolute error was 0.33 eV (29% of the mean size) in rev-vdW-DF2, 0.49 (43%) in r²SCAN+rVV10, 0.33 (29%) in optB88-vdW and 0.29 (25%) in RPBE. In rev-vdW-DF2, all of them were too strong. RPBE's error is mostly that of NH₃ and two alkanes, which it binds too weakly or not at all. In rev-vdW-DF2, 7 differences between them of over 0.2 eV (0.61 on average) were 25% off, and 100% had the right sign. So rev-vdW-DF2 missed our pass mark (0.2 eV and 25%, with differences under 50% off and 85% right in sign). Trends between faces are barely tested. No measured case had a halogen, a precursor or a large ligand, or was on Mo or a compound. In all 26 whole reactions that were checked against tabulated enthalpies (of metal halides, carbonyls and RuO₄), all four methods put the way from the gaseous precursor to the film too far uphill, by a mean 1.6 to 1.9 eV a molecule (47% to 57% of the mean size). Their spread doesn't show this error, and how it's shared among the steps is unknown."], "members": [{"member": "HfN(100)", "rev-vdW-DF2": 1.52, "r²SCAN+rVV10": 1.44, "optB88-vdW": 1.47, "RPBE": 1.52}, {"member": "HfSi(210)", "rev-vdW-DF2": 0.42, "r²SCAN+rVV10": 0.51, "optB88-vdW": 0.43, "RPBE": 0.43}], "agreement": {"margin": 0.05, "all methods but RPBE": {"on_each_member's_sign": {"agree": 2, "disagree": 0}, "on_each_pair's_order": {"agree": 1, "disagree": 0}}, "all methods": {"on_each_member's_sign": {"agree": 2, "disagree": 0}, "on_each_pair's_order": {"agree": 1, "disagree": 0}}, "r²SCAN+rVV10 against rev-vdW-DF2": {"on_each_member's_sign": {"agree": 2, "disagree": 0}, "on_each_pair's_order": {"agree": 1, "disagree": 0}, "mean_difference": 0.005, "mean_absolute_difference_as_percent_of_the_mean_size": 8.8, "mean_absolute_difference_in_changes_between_members_as_percent_of_their_mean_size": 15.5}, "optB88-vdW against rev-vdW-DF2": {"on_each_member's_sign": {"agree": 2, "disagree": 0}, "on_each_pair's_order": {"agree": 1, "disagree": 0}, "mean_difference": -0.02, "mean_absolute_difference_as_percent_of_the_mean_size": 3.1, "mean_absolute_difference_in_changes_between_members_as_percent_of_their_mean_size": 5.5}, "RPBE against rev-vdW-DF2": {"on_each_member's_sign": {"agree": 2, "disagree": 0}, "on_each_pair's_order": {"agree": 1, "disagree": 0}, "mean_difference": 0.005, "mean_absolute_difference_as_percent_of_the_mean_size": 0.5, "mean_absolute_difference_in_changes_between_members_as_percent_of_their_mean_size": 0.9}}}, {"quantity": "the barrier, as the rise from the reactants to the highest of them, the top and the products, in eV", "methods_and_checks": ["Plane-wave PAW DFT. rev-vdW-DF2 made the structures and vibrations, from starts that learned potentials proposed, and r²SCAN+rVV10, optB88-vdW and RPBE are single points on those structures. optB88-vdW is close kin to rev-vdW-DF2, so their agreement shows little, and RPBE has no dispersion, so it binds large fragments too weakly. A star marks what is adsorbed. Each fragment is alone in its cell on a clean face, where a film that grows is crowded and rough. Energies are electronic, with no zero-point energy unless they say so. Against 15 barriers of small molecules on Ru, Rh, Ir and NiAl, derived from measurements (three are those of functionals that match molecular beams, one of them RPBE), the mean absolute error was 0.41 eV (46% of the mean size) in rev-vdW-DF2, 0.50 (55%) in r²SCAN+rVV10, 0.35 (39%) in optB88-vdW and 0.16 (18%) in RPBE. On average rev-vdW-DF2 put the 7 from the gas 0.56 eV (77%) too low, the 5 splittings on the surface 0.29 eV (31%) too low and the 3 recombinations 0.28 eV (22%) too high. In rev-vdW-DF2, 29 differences between them of over 0.2 eV (0.87 on average) were 58% off, and 86% had the right sign. So rev-vdW-DF2 missed our pass mark (0.2 eV and 25%, with differences under 50% off and 85% right in sign). RPBE met it. Trends between faces are barely tested. No measured case had a halogen, a precursor or a large ligand, or was on Mo or a silicide. In all 26 whole reactions that were checked against tabulated enthalpies (of metal halides, carbonyls and RuO₄), all four methods put the way from the gaseous precursor to the film too far uphill, by a mean 1.6 to 1.9 eV a molecule (47% to 57% of the mean size). Their spread doesn't show this error, and how it's shared among the steps is unknown."], "members": [{"member": "HfN(100)", "rev-vdW-DF2": 1.59, "r²SCAN+rVV10": 1.67, "optB88-vdW": 1.56, "RPBE": 1.64}, {"member": "HfSi(210)", "rev-vdW-DF2": 1.2, "r²SCAN+rVV10": 1.35, "optB88-vdW": 1.14, "RPBE": 1.03}], "agreement": {"margin": 0.05, "all methods but RPBE": {"on_each_member's_sign": {"agree": 2, "disagree": 0}, "on_each_pair's_order": {"agree": 1, "disagree": 0}}, "all methods": {"on_each_member's_sign": {"agree": 2, "disagree": 0}, "on_each_pair's_order": {"agree": 1, "disagree": 0}}, "r²SCAN+rVV10 against rev-vdW-DF2": {"on_each_member's_sign": {"agree": 2, "disagree": 0}, "on_each_pair's_order": {"agree": 1, "disagree": 0}, "mean_difference": 0.115, "mean_absolute_difference_as_percent_of_the_mean_size": 8.2, "mean_absolute_difference_in_changes_between_members_as_percent_of_their_mean_size": 17.9}, "optB88-vdW against rev-vdW-DF2": {"on_each_member's_sign": {"agree": 2, "disagree": 0}, "on_each_pair's_order": {"agree": 1, "disagree": 0}, "mean_difference": -0.045, "mean_absolute_difference_as_percent_of_the_mean_size": 3.2, "mean_absolute_difference_in_changes_between_members_as_percent_of_their_mean_size": 7.7}, "RPBE against rev-vdW-DF2": {"on_each_member's_sign": {"agree": 2, "disagree": 0}, "on_each_pair's_order": {"agree": 1, "disagree": 0}, "mean_difference": -0.06, "mean_absolute_difference_as_percent_of_the_mean_size": 7.9, "mean_absolute_difference_in_changes_between_members_as_percent_of_their_mean_size": 56.4}}}]}